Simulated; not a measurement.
{"formula": "Ca2Ir3ZnAl4", "space_group": "P-4m2", "property": "electric field gradients and quadrupole couplings", "method": {"name": "r²SCAN", "program": "dft", "known_error": "These runs use's own PAW data, which differ from the ground state's."}, "notes": ["The gradients are for atoms at rest. Vzz is the tensor's principal value of largest size. A coupling is the size of eQVzz/h, for the isotope's tabulated quadrupole moment Q (Stone, IAEA, INDC(NDS)-0833, 2021). A site's number counts its element's sites in the structure's order.", "Spin–orbit coupling is left out, which can move the gradients at and beside Ir. In our tests it moved some heavy elements' by next to nothing, and Bi's in Bi₂Se₃ by over half.", "At Ca, Zn, Al1, Al2 and Al3, a coarser mesh of k-points may change the gradient by up to a quarter, or by 0.04 × 10²¹ V/m² where it is small."], "caution": "Some of these results are doubtful; see the notes after them.", "structure": {"cell": {"a": 4.116, "c": 10.724}, "sites": [["Ca", "2g", 0, 0.5, 0.2559], ["Ir", "1a", 0, 0, 0], ["Ir", "2g", 0, 0.5, 0.6337], ["Zn", "1b", 0.5, 0.5, 0], ["Al", "1c", 0.5, 0.5, 0.5], ["Al", "1d", 0, 0, 0.5], ["Al", "2g", 0, 0.5, 0.8664]], "relaxed_in": "r²SCAN", "starting_structure": "a calculated one from the Alexandria database"}, "values": {"sites": {"Ca": {"Vzz_1e21_V_per_m2": 2.03, "asymmetry": 0.27, "isotope": "43Ca", "quadrupole_coupling_size_MHz": 2.0, "highest_NQR_line_MHz": 0.425}, "Ir1": {"Vzz_1e21_V_per_m2": -5.79, "asymmetry": 0.0, "Vzz_axis": "along c", "isotope": "191Ir", "quadrupole_coupling_size_MHz": 114, "highest_NQR_line_MHz": 57.1}, "Ir2": {"Vzz_1e21_V_per_m2": -13.6, "asymmetry": 0.01, "Vzz_axis": "along c (towards a neighbouring Al)", "isotope": "191Ir", "quadrupole_coupling_size_MHz": 269, "highest_NQR_line_MHz": 134}, "Zn": {"Vzz_1e21_V_per_m2": 4.53, "asymmetry": 0.0, "isotope": "67Zn", "quadrupole_coupling_size_MHz": 13.4, "highest_NQR_line_MHz": 4.01}, "Al1": {"Vzz_1e21_V_per_m2": -0.04}, "Al2": {"Vzz_1e21_V_per_m2": -0.27, "asymmetry": 0.0, "isotope": "27Al", "quadrupole_coupling_size_MHz": 0.95, "highest_NQR_line_MHz": 0.285}, "Al3": {"Vzz_1e21_V_per_m2": 2.69, "asymmetry": 0.42, "isotope": "27Al", "quadrupole_coupling_size_MHz": 9.52, "highest_NQR_line_MHz": 2.76}}}, "ground_state": {"method": "r²SCAN", "program": "dft", "energy_above_hull_meV_per_atom": 96, "magnetic_order": "none"}, "notes_on_the_results": {"notes": ["At Ir1, a coarser mesh of k-points changes the gradient by 11%.", "By Löwdin's projections in the DFT code, Ir1's d orbitals hold 8.30 electrons, and dxy + dx²−y² − (dxz + dyz)/2 − dz² is −0.12, with z along the axis of Vzz; Ir2's d orbitals hold 8.34 electrons, and dxy + dx²−y² − (dxz + dyz)/2 − dz² is +0.09, with z along the axis of Vzz. These counts move charge from anions to cations, so they compare only between sites with like neighbours, and to about 0.03 electron. A positive imbalance makes Vzz more positive, but uneven p orbitals, which aren't counted, often outweigh it.", "The gradient at Ir1 and Ir2 is less sure than the known error says.", "At Al1 the asymmetry comes out as 0.00, and 27Al's coupling and highest NQR line as 0.131 and 0.039 MHz. Only Vzz is given as a value, and it shows only that the gradient is near zero, since in a metal so small a one may be mostly the k-mesh's noise."]}, "run_times": {"this_property": ["r²SCAN single point with electric field gradients (10 atoms, 2,250 k-points): 2.5 min on 4 vCPUs (Intel Xeon).", "r²SCAN single point with electric field gradients on a coarser k-mesh as a check (10 atoms, 968 k-points): 46 s on 4 vCPUs (Intel Xeon).", "r²SCAN single point (10 atoms, 486 k-points): 52 s on 4 vCPUs (Intel Xeon).", "Together these used 16 vCPU-minutes."]}}